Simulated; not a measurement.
{"formula": "WMo3Se8", "space_group": "P-6m2", "property": "band gap under pressure", "method": {"name": "r²SCAN+rVV10, from cells of slightly less and more volume with the shape and atoms relaxed, at 0 K", "program": "dft", "known_error": "In our tests of r²SCAN on nine mostly stiff crystals without moments, the gap's dE/d ln V was on average 1.0 eV from the measured one and its dE/dP 7 meV per GPa, though a soft crystal's error per GPa can be many times that."}, "notes": ["Its molecules, chains or layers are only weakly bound to one another, so the modulus, and any slope per GPa, is rough.", "The slopes leave out spin–orbit coupling, which can change them."], "caution": "The crystal's structure or ground state is in some doubt; see the notes after the results.", "structure": {"cell": {"a": 3.304, "c": 26.212}, "sites": [["W", "1a", 0, 0, 0], ["Mo", "1b", 0, 0, 0.5], ["Mo", "2h", "1/3", "2/3", 0.2502], ["Se", "2g", 0, 0, 0.187], ["Se", "2g", 0, 0, 0.3135], ["Se", "2h", "1/3", "2/3", 0.0635], ["Se", "2h", "1/3", "2/3", 0.4368]], "relaxed_in": "r²SCAN+rVV10", "starting_structure": "a calculated one from the Alexandria database"}, "values": {"gap_slope_with_pressure_meV_per_GPa": -86.6, "gap_slope_with_log_volume_eV": 3.37, "least_direct_gap_slope_with_log_volume_eV": -1.23, "hydrostatic_bulk_modulus_GPa": 39.0}, "ground_state": {"method": "r²SCAN+rVV10", "program": "dft", "energy_above_hull_meV_per_atom": 0, "band_gap_eV": 0.98, "band_gap_with_spin_orbit_eV": 0.94, "magnetic_order": "none"}, "notes_on_the_results": {"notes": ["With 2% less and more volume (steps of 0.02 in ln V), and the shape and atoms relaxed, the pressure changes by +0.88 and −0.68 GPa, which is a bulk modulus of 39.0 GPa. Each 1% of volume changes a by 0.12% and c by 0.76%.", "The r²SCAN+rVV10 gap changes by −70 meV when squeezed and by +65 meV when stretched, so dE/d ln V is 3.37 eV and dE/dP is −86.6 meV per GPa.", "The least direct gap changes by +23 meV when squeezed and by −26 meV when stretched, so its dE/d ln V is −1.23 eV and its dE/dP is 31.5 meV per GPa.", "The remaining notes are on the crystal's structure and ground state.", "The crystal's relaxation began in space group P3m1 with 12 atoms in the primitive cell, and ended within 0.03 Å of the higher symmetry of space group P-6m2.", "At its size, the gap in r²SCAN+rVV10 is typically 20 to 40% too narrow, by our tests, and can be under half the real one."]}, "run_times": {"this_property": ["r²SCAN+rVV10 relaxation in a fixed cell, 5 runs (12 atoms, 242 k-points): from 13 s (1 step) to 30 s (4 steps) on 16 vCPUs (AMD EPYC), summing to 96 s.", "r²SCAN+rVV10 single point with band energies, 2 runs (12 atoms, 200 k-points, bands at 33 k-points): 10 to 11 s each on 16 vCPUs (AMD EPYC).", "r²SCAN+rVV10 single point with band energies (12 atoms, 49 k-points, bands at 33 k-points): 23 s on 4 vCPUs (AMD EPYC).", "Together these used 33 vCPU-minutes."]}}